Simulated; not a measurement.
{"formula": "Sc4SnCSb", "space_group": "Cmcm", "property": "orbital make-up of the electronic states", "method": {"name": "r²SCAN, with Löwdin's projections of the states", "program": "our DFT code", "known_error": "In our tests on 61 crystals, our DFT code and VASP agreed within 0.05 eV on a centre and 1 point on a share nine times in ten, but another choice of orbitals often changes a share by 10 to 60% of itself, and typically moves a centre by 0.1 eV, or by 0.3 for an early metal's d and 0.7 for a metal's p."}, "notes": ["Our DFT code projects the states on free atoms' orbitals, made orthogonal by Löwdin's method, and our own script averages over energy, so counts and shares are approximate.", "A shell's centre is the mean energy of the middle 80% of its filled states, over all its element's atoms, and its marks are the means around their 10% and 90% points. Its count includes its share of the bonds, so a formally empty shell has one too.", "Energies are from the Fermi level, and states are counted down to −17 eV. A shell may have gaps between its marks, so its centre is a mean and needn't be a level. Weight in a distant band can pull a mark far out, and the centre too.", "Densities of states are of both spins, and are converged to about 5%, except beside narrow peaks and in dips. Those at the Fermi level are averaged over about 0.1 eV, so beside a steep edge they take in its tail.", "The rest of the states lies in shells that aren't named, such as most elements' outer s, or in no orbital, as between the atoms. Most metals' empty p shells aren't projected on, so their neighbours' counts and shares take in part of that weight.", "The d shell of Sc is wide enough to take in part of the neighbours' states, so its weight in the filled states and at the Fermi level can be too high.", "These states are calculated without spin–orbit coupling, which would split Sb 5p and Sn 5p."], "structure": {"cell": {"a": 6.301, "b": 14.836, "c": 6.302}, "sites": [["Sc", "4c", 0, 0.0957, 0.25], ["Sc", "4c", 0, 0.4032, 0.25], ["Sc", "8d", 0.25, 0.25, 0], ["Sn", "4c", 0, 0.8944, 0.25], ["C", "4c", 0, 0.2499, 0.25], ["Sb", "4c", 0, 0.6056, 0.25]], "relaxed_in": "r²SCAN", "starting_structure": "a calculated one from the Alexandria database"}, "values": {"filled_shells": {"Sc 3d": {"electrons_per_atom": 1.8, "centre_eV": -2.58, "lower_mark_eV": null, "upper_mark_eV": -0.5}, "Sn 5s": {"electrons_per_atom": 1.5, "centre_eV": -7.89, "lower_mark_eV": -8.1, "upper_mark_eV": -6.1}, "Sn 5p": {"electrons_per_atom": 3.5, "centre_eV": -2.33, "lower_mark_eV": -4.3, "upper_mark_eV": -1.4}, "C 2p": {"electrons_per_atom": 3.5, "centre_eV": -3.17, "lower_mark_eV": -4.6, "upper_mark_eV": -2.1}, "Sb 5s": {"electrons_per_atom": 1.6, "centre_eV": -10.16, "lower_mark_eV": -10.5, "upper_mark_eV": -8.8}, "Sb 5p": {"electrons_per_atom": 4.0, "centre_eV": -3.38, "lower_mark_eV": -4.6, "upper_mark_eV": -2.2}}, "states_at_the_fermi_level_per_eV_per_atom": 0.71, "mean_states_per_eV_per_atom_in_ranges_from_the_fermi_level": {"−1.5 to 0 eV": 0.21, "−0.3 to 0 eV": 0.44, "0 to 0.3 eV": 0.9, "0 to 1.5 eV": 1.04}, "shares_at_the_fermi_level_percent": {"Sc 3d": 91, "Sn 5p": 2, "Sb 5p": 1, "C 2p": 1, "the rest": 5}, "states_at_the_fermi_level_per_eV_per_atom_of_its_element": {"Sc 3d": 1.13, "Sn 5s": 0.007, "Sn 5p": 0.088, "C 2p": 0.041, "Sb 5s": 0.006, "Sb 5p": 0.051}}, "ground_state": {"method": "r²SCAN", "program": "our DFT code", "energy_above_hull_meV_per_atom": 32, "magnetic_order": "none"}, "notes_on_the_results": {"notes": ["Part of Sc 3d lies far down, among the s bands, which pull its lower mark down to −6.9 eV, so that isn't given as a value.", "Within 1.5 eV of the Fermi level the density of states, per eV and atom and averaged over about 0.1 eV, is highest (1.99) at +1.25 eV. It stays above half of that from +0.98 to +1.48 eV. Within 1.5 eV of the Fermi level it is lowest (0.040) at −0.55 eV."]}, "run_times": {"this_property": ["Our DFT code, r²SCAN single point with density of states (14 atoms, 6×6×6 k-mesh, 1,584-point k-mesh for the density of states): 59 s on 16 vCPUs (AMD EPYC)."]}}